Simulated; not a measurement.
{"formula": "Ba3Fe2HfO8", "space_group": "P-3m1", "property": "electric field gradients and quadrupole couplings", "method": {"name": "r²SCAN+U (U = 2.5 eV on Fe)", "program": "dft", "known_error": "In our tests on 74 crystals, none a known magnet or with a U, 83 quadrupole couplings lay typically 10% from the measured ones, but small ones can be far off, and in four salts with nearly degenerate d orbitals Fe's Mössbauer splittings were mostly 1.6 to 3 times too large."}, "notes": ["The gradients are for atoms at rest. Vzz is the tensor's principal value of largest size. A coupling is the size of eQVzz/h, for the isotope's tabulated quadrupole moment Q (Stone, IAEA, INDC(NDS)-0833, 2021). A site's number counts its element's sites in the structure's order.", "Spin–orbit coupling is left out, which can move the gradients at and beside Hf. In our tests it moved some heavy elements' by next to nothing, and Bi's in Bi₂Se₃ by over half.", "The gradients are those of the magnetic state, whose order, uneven filling of the orbitals or slight distortion can give a site a gradient or an asymmetry that the structure's symmetry forbids. Where it makes a site's atoms differ, the largest is given. An NQR line leaves out the hyperfine field of that order, which would split it.", "The remaining notes are on the crystal's structure and ground state.", "In our tests on oxides, the gap in r²SCAN with a U missed measured ones by 0.5 eV on average, and was about as often too wide as too narrow.", "r²SCAN+U can choose the wrong magnetic order, or give one to a crystal that really has none."], "structure": {"cell": {"a": 5.867, "c": 7.476}, "sites": [["Ba", "1a", 0, 0, 0], ["Ba", "2d", "1/3", "2/3", 0.3405], ["Fe", "2d", "1/3", "2/3", 0.7778], ["Hf", "1b", 0, 0, 0.5], ["O", "2d", "1/3", "2/3", 0.0169], ["O", "6i", 0.1636, 0.8364, 0.6676]], "relaxed_in": "r²SCAN+U (U = 2.5 eV on Fe)", "starting_structure": "a calculated one from the Alexandria database"}, "values": {"sites": {"Ba1": {"Vzz_1e21_V_per_m2": -10.4, "asymmetry": 0.0, "isotope": "137Ba", "quadrupole_coupling_size_MHz": 59.4, "highest_NQR_line_MHz": 29.7}, "Ba2": {"Vzz_1e21_V_per_m2": -8.4, "asymmetry": 0.0, "isotope": "137Ba", "quadrupole_coupling_size_MHz": 47.9, "highest_NQR_line_MHz": 24.0}, "Fe": {"Vzz_1e21_V_per_m2": -9.62, "asymmetry": 0.0}, "Hf": {"Vzz_1e21_V_per_m2": -8.36, "asymmetry": 0.0, "isotope": "177Hf", "quadrupole_coupling_size_MHz": 681, "highest_NQR_line_MHz": 146}, "O1": {"Vzz_1e21_V_per_m2": 0.179, "asymmetry": 0.0, "Vzz_axis": "along c (towards a neighbouring Fe)", "isotope": "17O", "quadrupole_coupling_size_MHz": 0.111, "highest_NQR_line_MHz": 0.033}, "O2": {"Vzz_1e21_V_per_m2": 2.26, "asymmetry": 0.14, "Vzz_axis": "towards a neighbouring Hf", "isotope": "17O", "quadrupole_coupling_size_MHz": 1.4, "highest_NQR_line_MHz": 0.418}}}, "ground_state": {"method": "r²SCAN+U", "program": "dft", "energy_above_hull_meV_per_atom": 65, "magnetic_order": "antiferromagnetic"}, "notes_on_the_results": {"notes": ["By Löwdin's projections, O1's p orbital along the axis of Vzz holds 1.65 electrons, and the two across it 1.70 each on average; O2's p orbital along the axis of Vzz holds 1.66 electrons, and the two across it 1.70 each on average. These counts move charge from anions to cations, so they compare only between sites with like neighbours, and to about 0.03 electron. In our tests an imbalance of under 0.2 electron followed the gradient poorly."]}, "run_times": {"this_property": ["r²SCAN+U single point with electric field gradients (14 atoms, 240 k-points, spin-polarised): 22 s on 16 vCPUs (AMD EPYC).", "r²SCAN+U single point (14 atoms, 240 k-points, spin-polarised): 27 s on 16 vCPUs (AMD EPYC).", "Together these used 13 vCPU-minutes."]}}